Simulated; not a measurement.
{"formula": "BaSrMgSe3", "space_group": "Pnma", "property": "effective masses", "method": {"name": "r²SCAN+rVV10 without spin–orbit coupling or phonons, as the bare bands' conductivity masses, averaged over each edge's carriers at 300 K", "program": "The DFT code and BoltzTraP2 26.3.1", "known_error": "In our tests against HSE06 with spin–orbit coupling, r²SCAN's mean masses were 8% off for the electrons of 12 semiconductors and 13% off for the holes of nine, which were mostly too light."}, "notes": ["A carrier's mass is the harmonic mean over directions.", "The distance to the next band is the least at one k-point, among the states within 0.1 eV of the edge.", "The remaining notes are on the crystal's structure and ground state.", "The gap in r²SCAN+rVV10 is typically 20 to 30% too narrow, by our tests."], "structure": {"cell": {"a": 9.061, "b": 4.327, "c": 17.798}, "sites": [["Ba", "4c", 0.233, 0.25, 0.0419], ["Sr", "4c", 0.0765, 0.25, 0.7816], ["Mg", "4c", 0.125, 0.25, 0.3656], ["Se", "4c", 0.013, 0.25, 0.5996], ["Se", "4c", 0.1841, 0.25, 0.2265], ["Se", "4c", 0.3813, 0.25, 0.4208]], "relaxed_in": "r²SCAN+rVV10", "starting_structure": "a calculated one from the Open Quantum Materials Database"}, "values": {"electron_mass_mₑ": 0.49, "electron_masses_by_direction_mₑ": {"along b": 0.33, "along a": 0.57, "along c": 0.75}, "electron_density_of_states_mass_mₑ": 0.51, "effective_density_of_conduction_states_at_300_K_per_cm3": 9.1e+18, "conduction_bottom_at": "Γ", "distance_to_the_next_conduction_band_eV": 0.14, "hole_mass_mₑ": 1.3, "hole_masses_by_direction_mₑ": {"along c": 0.73, "along a": 1.3, "along b": 6.3}, "hole_density_of_states_mass_mₑ": 2.1, "effective_density_of_valence_states_at_300_K_per_cm3": 7.7e+19, "valence_top_at": "Γ", "distance_to_the_next_valence_band_eV": 0.01}, "ground_state": {"method": "r²SCAN+rVV10", "program": "dft", "energy_above_hull_meV_per_atom": 30, "magnetic_order": "none"}, "run_times": {"this_property": ["r²SCAN+rVV10 single point with band energies, 6 runs (24 atoms, 12 k-points): from 16 s (bands at 24 k-points) to 91 s (bands at 320 k-points) on 16 vCPUs (AMD EPYC), summing to 5.4 min.", "BoltzTraP2, band interpolation and Boltzmann transport (24 atoms, 11 bands, 622 irreducible k-points): 12 s on 4 vCPUs (AMD EPYC).", "Together these used 87 vCPU-minutes."]}}